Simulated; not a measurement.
{"formula": "InSe", "space_group": "R3m", "property": "relaxed structure and ground state", "method": {"name": "r²SCAN", "program": "VASP 6.6.1", "in_general": "The crystal is relaxed with density functional theory in VASP, a plane-wave PAW code, using r²SCAN, a meta-GGA functional, with spin. DFT starts from a learned potential's guess (PET-MAD or PET-OMat) where that lies near the starting structure, and from the starting structure too where the guess goes far. A few collinear magnetic orders are tried wherever a moment survives, and the relaxation keeps the starting symmetry unless such an order lowers it. All this is at 0 K, for perfectly ordered crystals, without zero-point energy, spin–orbit coupling, a Hubbard U or long-range dispersion forces. VASP gives the energies, forces and stresses, and our own optimiser moves the atoms and the cell, with the stress corrected for the finite cutoff."}, "structure": {"cell": {"a": 4.043, "c": 26.097}, "sites": [["In", "3a", 0, 0, 0], ["In", "3a", 0, 0, 0.1072], ["Se", "3a", 0, 0, 0.2851], ["Se", "3a", 0, 0, 0.4888]], "relaxed_in": "r²SCAN", "starting_structure": "a calculated one from the Materials Project", "before_relaxation": {"space_group": "R3m", "cell": {"a": 4.047, "c": 25.826}, "sites": [["In", "3a", 0, 0, 0], ["In", "3a", 0, 0, 0.1085], ["Se", "3a", 0, 0, 0.2845], ["Se", "3a", 0, 0, 0.4906]]}}, "values": {"volume_Å3_per_atom": 30.79, "density_g_per_cm3": 5.23, "formation_energy_eV_per_atom": -0.681, "cohesive_energy_eV_per_atom": 3.14, "band_gap_eV": 0.91, "least_direct_gap_eV": 0.91, "magnetic_order": "none"}, "notes_on_the_results": {"notes": ["Relaxed InSe: space group R3m, 4 atoms in the primitive cell, 30.79 Å³ per atom, 5.23 g/cm³", "Neighbours: In1 has 3 Se at 2.65 Å and 1 In at 2.80 Å [InSe₃, with angles of 99°]. In2 has 3 Se at 2.65 Å and 1 In at 2.80 Å [InSe₃, with angles of 99°]. Se1 has 3 In at 2.65 Å. Se2 has 3 In at 2.65 Å.", "The strongest bonds, judged by their lengths, form layers, and the shortest contact between those is Se–Se at 4.11 Å.", "Formation energy: −0.681 eV per atom, from tetragonal In (space group I4/mmm) and trigonal Se (space group P3_121).", "Cohesive energy: 3.14 eV per atom, from free atoms. The elements' own are In 2.40, Se 2.53. These all leave out spin–orbit coupling, which usually lowers a free atom's energy more than a bound one's, and so would probably lower the crystal's cohesive energy by up to about 0.16 eV per atom.", "Magnetism: no moments survive from a start with parallel spins.", "Band gap (r²SCAN): 0.91 eV, direct, at the zone-boundary point k = (0, 0, 1.5). Here k is in the reciprocal axes of the conventional cell."]}, "run_times": {"this_calculation": ["VASP, r²SCAN single point (4 atoms, 49 k-points, spin-polarised, light settings): 37 s on 4 vCPUs (AMD EPYC).", "The learned potential PET-OMat, finite-difference Hessian to precondition DFT's relaxation, 2 runs (4 atoms): 10 s each on 4 vCPUs (Intel Xeon).", "VASP, r²SCAN relaxation, 2 runs (4 atoms, 3 steps): 1.7 min (49 k-points) and 2.8 min (200 k-points) on 4 vCPUs.", "VASP, r²SCAN single point with band energies (4 atoms, 200 k-points, bands at 107 k-points): 1.8 min on 4 vCPUs (Intel Xeon).", "Together these used 29 vCPU-minutes."]}}